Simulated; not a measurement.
{"subject": "Segregation of Cu to the coincidence interface of Ru(0001) with Ta-terminated WC-type TaN(0001)", "series": ["Guests at the coincidence interface of Ru(0001) with Ta-terminated WC-type TaN(0001), in which the guest changes", "Cu at the interfaces of Ru (hcp), in which the other material or the faces that meet changes"], "method": "Plane-wave PAW r²SCAN, at a cutoff of 510 eV, with no spin–orbit coupling, zero-point energy or entropy. The periodic cell has 187 sites and one guest for every 1.01 nm² of the interface, 10.8 Å from its images. Its size is fixed, and its second interface, whose atoms are held, is 13.0 Å away across the Ru. The learned potential PET-MAD proposed forms at the interface from 27 starts. r²SCAN relaxed 7 of those forms, mostly the likeliest to be lowest. The perfect crystal, in a cell of 96 sites, was searched likewise. The starts had the guest both on sites and in holes, and an atom that it replaces goes to the perfect crystal. A guest beside a vacancy wasn't tried, and a large one may lie lower there. Nor was it tried on the sites of the TaN or inside that, where it may lie lower. Relaxations ran to 0.015 eV/Å, looser than the program's default, on 4 k-points with a Gaussian smearing of 0.25 eV. Each energy is a single point on 25 k-points, at a smearing of 0.15 eV, with a search for lower electronic states, extrapolated to no smearing. In those the program solves a few k-points and interpolates to the rest, which isn't its default, and the search's trials take a coarser mesh. The other cells' meshes are about as dense. The other methods are such single points on r²SCAN's lowest structures, scaled to their own volume of Ru: PBEsol (480 eV, lengths × 0.9954) and RPBE (480 eV, lengths × 1.0116). Neighbours are an element's atoms up to 1.25 times as far as its nearest. A segregation energy is a form's energy less that of the guest's lowest form in the perfect crystal, so a negative one means that the interface binds it. Whether the guest would dissolve or precipitate isn't tested.", "known_errors": "In our tests on 6 cases at interfaces, twice the area moved the lowest segregation energy by 0.04 eV on average (8% of the mean size, and at most 0.11 eV), and the change in the work of separation by 0.07 eV on average (8% of the mean size, and at most 0.18 eV). Harder searches on other potentials found a form over 0.05 eV lower, in the bulk or at the interface, in none of 20 random cases, and on the faces in 4 of 20. None of those tests had a compound wire or SiO2. ", "lab_check": "Too few measurements could be compared to pass or fail our segregation energies at interfaces. Against the only one, a loosely measured enthalpy at Al's interface with Al₂O₃, r²SCAN bound the guest too weakly, by 57% of the measured size.", "clean_interface": {"method": "r²SCAN", "surface_cells_of_wire_and_partner": [16, 13], "angle_between_their_shortest_lattice_vectors_deg": 13.9, "wire_strain_percent": 0, "partner_principal_strains_percent": [2.2, 2.2], "wire_thickness_A": 13.0, "partner_thickness_A": 10.9, "wire_atoms_in_a_full_layer": 16, "wire_atoms_added_at_the_interface": 0, "wires_outer_layers": [{"atoms": 16, "spacing_from_the_partners_first_layer_A": 2.29}], "pairs_across_the_interface": {"Ru-N": {"shortest_A": 3.73}, "Ru-Ta": {"shortest_A": 2.5, "within_3.79_A": {"pairs_per_nm2": 53.3, "mean_A": 3.03}}}, "work_of_separation_J_m2": 5.61, "work_of_parting_one_layer_within_the_wire_J_m2": 4.87, "found_by": "learned potentials' searches over translations and the number of the wire's atoms, with the lowest forms relaxed in r²SCAN. The orientation and termination were chosen, and the interface was kept sharp."}, "in_the_perfect_crystal": [{"form": "in place of Ru", "r²SCAN": {"site_without_the_guest": {"neighbours": "12 Ru at a mean 2.67 Å", "Voronoi_volume_A3": 13.5}, "guest_to_neighbours_A": {"Ru": [2.65, 2.65, 2.65, 2.65, 2.65, 2.65, 2.71, 2.71, 2.71, 2.71, 2.71, 2.71]}, "guest_Voronoi_volume_A3": 13.6, "largest_move_of_the_host_A": 0.02, "guest_Bader_charge_e": 0.07, "guest_Hirshfeld_moment_muB": 0.0}, "PBEsol": {"guest_Hirshfeld_moment_muB": 0.0}, "RPBE": {"guest_Hirshfeld_moment_muB": 0.0}}], "at_the_interface": [{"form": "in place of Ru, 1.2 Å from the plane", "such_places_per_nm2": 2.96, "r²SCAN": {"site_without_the_guest": {"neighbours": "1 Ta at a mean 2.50 Å and 9 Ru at a mean 2.66 Å", "Voronoi_volume_A3": 14.2}, "guest_to_neighbours_A": {"Ta": [2.48], "Ru": [2.51, 2.55, 2.56, 2.62, 2.63, 2.66, 2.66, 2.7, 2.73]}, "guest_Voronoi_volume_A3": 13.7, "largest_move_of_the_host_A": 0.14, "guest_Bader_charge_e": -0.15, "guest_Hirshfeld_moment_muB": 0.0}, "PBEsol": {"guest_Hirshfeld_moment_muB": 0.0}, "RPBE": {"guest_Hirshfeld_moment_muB": 0.0}}, {"form": "in place of Ru, 1.1 Å from the plane", "such_places_per_nm2": 0.99, "r²SCAN": {"site_without_the_guest": {"neighbours": "9 Ru at a mean 2.71 Å and 3 Ta at a mean 2.81 Å", "Voronoi_volume_A3": 14.5}, "guest_to_neighbours_A": {"Ru": [2.69, 2.69, 2.69, 2.71, 2.71, 2.71, 2.77, 2.77, 2.77], "Ta": [2.78, 2.78, 2.78], "N": [3.71]}, "guest_Voronoi_volume_A3": 14.5, "largest_move_of_the_host_A": 0.04, "guest_Bader_charge_e": -0.18, "guest_Hirshfeld_moment_muB": 0.0}}, {"form": "in place of Ru, 1.1 Å from the plane (the roomiest site)", "such_places_per_nm2": 2.96, "r²SCAN": {"site_without_the_guest": {"neighbours": "3 Ta at a mean 2.90 Å and 9 Ru at a mean 2.70 Å", "Voronoi_volume_A3": 14.5}, "guest_to_neighbours_A": {"Ru": [2.61, 2.62, 2.68, 2.69, 2.71, 2.72, 2.77, 2.77, 2.79], "Ta": [2.61, 2.85, 3.22]}, "guest_Voronoi_volume_A3": 14.5, "largest_move_of_the_host_A": 0.06, "guest_Bader_charge_e": -0.13, "guest_Hirshfeld_moment_muB": 0.0}}, {"form": "in place of Ru, 1.1 Å from the plane", "such_places_per_nm2": 2.96, "r²SCAN": {"site_without_the_guest": {"neighbours": "9 Ru at a mean 2.68 Å and 3 Ta at a mean 2.88 Å", "Voronoi_volume_A3": 14.3}, "guest_to_neighbours_A": {"Ru": [2.6, 2.64, 2.66, 2.66, 2.67, 2.68, 2.69, 2.74, 2.86], "Ta": [2.74, 2.75, 3.04]}, "guest_Voronoi_volume_A3": 14.2, "largest_move_of_the_host_A": 0.07, "guest_Bader_charge_e": -0.12, "guest_Hirshfeld_moment_muB": 0.0}}, {"form": "in place of Ru, 1.2 Å from the plane", "such_places_per_nm2": 2.96, "r²SCAN": {"site_without_the_guest": {"neighbours": "2 Ta at a mean 2.83 Å and 9 Ru at a mean 2.68 Å", "Voronoi_volume_A3": 14.3}, "guest_to_neighbours_A": {"Ta": [2.55, 3.15], "Ru": [2.58, 2.6, 2.61, 2.61, 2.67, 2.69, 2.75, 2.8, 2.81]}, "guest_Voronoi_volume_A3": 14.3, "largest_move_of_the_host_A": 0.06, "guest_Bader_charge_e": -0.11, "guest_Hirshfeld_moment_muB": 0.0}}, {"form": "in place of Ru, 1.1 Å from the plane", "such_places_per_nm2": 2.96, "r²SCAN": {"site_without_the_guest": {"neighbours": "3 Ta at a mean 2.89 Å and 9 Ru at a mean 2.70 Å", "Voronoi_volume_A3": 14.5}, "guest_to_neighbours_A": {"Ta": [2.61, 2.85, 3.15], "Ru": [2.63, 2.64, 2.67, 2.68, 2.68, 2.74, 2.75, 2.79, 2.9]}, "guest_Voronoi_volume_A3": 14.6, "largest_move_of_the_host_A": 0.07, "guest_Bader_charge_e": -0.15, "guest_Hirshfeld_moment_muB": 0.0}}, {"form": "in place of Ru, 3.4 Å from the plane (the tightest site)", "such_places_per_nm2": 0.99, "r²SCAN": {"site_without_the_guest": {"neighbours": "12 Ru at a mean 2.66 Å", "Voronoi_volume_A3": 13.2}, "guest_to_neighbours_A": {"Ru": [2.57, 2.57, 2.57, 2.59, 2.59, 2.59, 2.7, 2.7, 2.7, 2.75, 2.75, 2.75]}, "guest_Voronoi_volume_A3": 13.1, "largest_move_of_the_host_A": 0.07, "guest_Bader_charge_e": 0.09, "guest_Hirshfeld_moment_muB": 0.0}}], "cohesion": {"method": "The cell is parted between its two materials by 13 Å of vacuum, with a dipole correction, and relaxed. The change in the work of separation is the guest's energy on the faces less that in its lowest form at the interface (Rice and Wang's measure), so a positive one strengthens it and a negative one embrittles it. This is ideal brittle parting, with no plasticity, and it matters only as far as the guest gathers there. r²SCAN relaxed 5 of the potential's forms on the faces. The two materials stay joined at the cell's second interface.", "lab_check": "This sort missed its lab check, of the sign of a guest's effect on adhesion. With the guest in the lowest form that counted on either face, r²SCAN (in some cases r²SCAN+rVV10) had the right sign in 12 of 13 cases where it lowers a measured adhesion, and in 6 of 11 where it raises one (3 of 11 before we found values on oxides' faces unsound, and stopped counting them). With the guest kept on the wire's face those were 9 of 13 and 9 of 11. Most of the measurements are loose, and a bare face can be far more reactive than a real one.", "doubts": ["Some of these results are doubtful; see the notes after them."], "with_the_guest_on_the_face_of_the_wire": {"form": "in place of Ru, in the outermost plane of the face of Ru", "r²SCAN": {"site_without_the_guest": {"neighbours": "9 Ru at a mean 2.66 Å"}, "guest_to_neighbours_A": {"Ru": [2.66, 2.66, 2.66, 2.71, 2.71, 2.71, 2.71, 2.71, 2.71]}, "largest_move_of_the_host_A": 0.04, "guest_Bader_charge_e": 0.02, "guest_Hirshfeld_moment_muB": 0.0, "change_in_work_function_eV": -0.04}, "PBEsol": {"guest_Hirshfeld_moment_muB": 0.0}, "RPBE": {"guest_Hirshfeld_moment_muB": 0.0}, "change_in_work_of_separation_eV_per_guest": {"r²SCAN": -0.11, "PBEsol": -0.12, "RPBE": -0.2}}, "with_the_guest_on_the_face_of_the_other_material": {"form": "added, 1.9 Å beyond the outermost plane of the face of TaN", "r²SCAN": {"guest_to_neighbours_A": {"Ta": [2.59, 2.59, 2.59], "N": [3.33]}, "largest_move_of_the_host_A": 0.04, "guest_Bader_charge_e": -0.44, "guest_Hirshfeld_moment_muB": 0.08, "change_in_work_function_eV": -0.33}, "PBEsol": {"guest_Hirshfeld_moment_muB": 0.0}, "RPBE": {"guest_Hirshfeld_moment_muB": 0.0}}, "notes_on_the_results": {"doubts": ["In r²SCAN, on the faces, the cell without the guest is magnetic, which may be an artefact.", "The clean Ru parts more easily within itself, so this isn't where the joint would break, and its own atoms may also gain by staying on the other face."]}}, "structure": {"about": "The lowest form at the interface, relaxed in r²SCAN, in Å, from the guest outwards. The interface is normal to z.", "cell": [[10.817, 0.0, 0.0], [-5.409, 9.368, 0.0], [-5.409, 3.123, 23.869]], "atoms": "Cu 0.00 0.00 0.00; Ta 0.40 -0.09 2.45; Ru -1.33 -0.78 -1.98; Ru 0.05 1.56 -2.02; Ru 1.37 -0.79 -2.01; Ru 1.44 2.18 0.13; Ru 1.29 -2.28 0.23; Ru -2.65 0.08 0.24; Ru -1.14 2.40 0.15; Ru -1.38 -2.31 0.24; Ru 2.72 -0.12 0.17; Ru -2.63 1.61 -1.92; Ru 0.01 -3.12 -1.91; Ta -2.52 -0.87 2.52; Ta -1.84 2.02 2.51; Ru 2.79 1.52 -1.94; Ta -0.41 -3.00 2.51; Ta 1.15 2.90 2.50; Ru 0.02 0.00 -4.07; Ta 3.26 0.73 2.48; Ta 2.47 -2.26 2.49; N -1.30 0.38 3.95; N 1.61 1.14 3.94; N 0.81 -1.76 3.95; Ru -4.00 -0.76 -1.90; Ru -2.66 -3.15 -1.90; Ru 2.72 -3.10 -1.91; Ru 1.42 3.87 -1.93; Ru -1.30 3.94 -1.92; Ru -3.90 2.42 0.25; Ru 4.11 -0.79 -1.91; Ru -4.03 -2.32 0.24; Ru 0.13 4.71 0.21; Ru 4.16 -2.35 0.25; Ru -2.68 0.02 -4.05; Ru -1.34 -2.35 -4.05; Ru 1.37 -2.34 -4.04; Ru -1.32 2.37 -4.07; Ru 1.40 2.35 -4.07; Ru 2.74 0.00 -4.07; N -0.51 3.26 3.96; N -2.10 -2.52 3.99; Ru -5.34 -0.04 0.24; Ta 0.38 -0.08 5.36; Ru 2.79 -4.60 0.25; Ta -4.68 1.35 2.50; N 3.70 -1.03 3.95; Ta -3.36 -3.67 2.50; Ta -0.95 4.93 2.50; N -4.21 -0.34 3.97; N -3.41 2.54 4.00; Ru -5.32 1.58 -1.91; Ru -4.01 3.93 -1.91; Ta -2.53 -0.82 5.38; Ta -1.71 2.06 5.38; Ta 5.35 -1.53 2.52; Ru -4.01 2.36 -4.02; N 2.45 4.01 3.98; Ta -0.45 -2.97 5.38; Ta 1.19 2.80 5.37; Ru 0.03 -4.67 -4.03; Ru 4.09 -2.34 -4.02; Ru 4.11 2.34 -4.03; Ta -3.83 4.21 2.51; N 2.84 -3.94 3.98; Ta 2.46 -2.24 5.37; Ta 3.29 0.64 5.37; Ru -1.33 -0.78 -6.21; Ru 1.37 -0.76 -6.22; Ru 0.02 1.57 -6.23; Ru 5.46 -3.12 -1.91; Ru 2.74 -4.67 -4.03; Ru 5.45 0.01 -4.03; Ru 0.01 -3.11 -6.19; Ru -2.68 1.58 -6.20; N -1.27 0.38 6.82; Ru 2.73 1.58 -6.20; Ru -6.64 2.28 0.24; N 0.81 -1.76 6.81; N 1.63 1.11 6.81; Ru -5.38 4.68 0.27; Ta -4.62 1.35 5.38; Ta -3.37 -3.70 5.38; Ta -0.89 4.95 5.38; Ru 4.08 -0.76 -6.17; Ru 2.70 -3.11 -6.19; N -2.11 -2.50 6.81; N -0.46 3.27 6.82; N -6.29 1.86 3.98; N 5.77 -3.21 3.96; Ta 5.37 -1.53 5.38; Ta -3.79 4.23 5.39; N 3.71 -1.05 6.81; Ru -6.70 3.89 -1.91; Ta -6.70 3.56 2.52; N -4.19 -0.34 6.82; N -3.36 2.54 6.82; Ru 6.80 -2.34 -4.02; Ru 5.45 -4.68 -4.03; N -5.45 4.71 4.00; Ta 0.40 -0.09 8.25; Ru 0.00 0.01 -8.35; Ru -5.37 1.59 -6.19; Ru 1.37 -5.44 -6.20; Ta -2.51 -0.82 8.25; Ta -1.69 2.06 8.26; Ru -2.69 0.00 -8.30; Ru 1.32 -2.32 -8.31; Ru 2.72 0.04 -8.31; Ru -1.38 -2.36 -8.33; Ta -0.44 -2.98 8.24; Ru 5.42 -3.12 -6.16; Ru -1.36 2.36 -8.35; Ru 1.36 2.36 -8.36; Ta 1.21 2.79 8.26; Ta 2.48 -2.25 8.25; Ta 3.30 0.63 8.25; N -2.53 5.44 6.81; Ru 6.79 -0.78 -6.17; Ru 4.07 -5.45 -6.21; Ru -8.07 4.56 0.26; Ta -6.70 3.52 5.39; N -6.28 1.83 6.81; Ru 4.02 -2.30 -8.25; N 5.78 -3.22 6.82; Ru -4.03 2.38 -8.31; Ta -4.60 1.34 8.25; Ru 0.00 -4.67 -8.33; Ru 4.10 2.35 -8.32; Ta -0.87 4.95 8.25; N -1.24 0.36 9.68; N 0.84 -1.79 9.65; Ru 5.45 0.03 -8.25; N 1.66 1.13 9.68; Ru 2.69 -4.63 -8.32; N -5.44 4.71 6.81; Ta -3.77 4.22 8.24; Ta -5.43 -1.54 8.26; N -2.08 -2.52 9.64; N -0.46 3.26 9.68; Ru 8.15 -4.69 -4.03; N 3.74 -1.05 9.68; N -3.36 2.53 9.65; N -4.17 -0.35 9.68; Ru 1.39 -0.66 -10.48; Ru -1.36 -0.79 -10.48; Ru -0.01 1.58 -10.49; Ru 8.13 -3.13 -6.19; Ru 6.78 -5.46 -6.21; Ru -2.66 1.49 -10.48; Ru 6.76 -2.37 -8.25; Ru 2.71 1.61 -10.48; Ru 5.39 -4.67 -8.30; Ru -0.06 -3.12 -10.50; Ru 4.11 -0.68 -10.33; Ta 0.51 -0.14 11.13; Ta -6.68 3.51 8.24; Ru 2.65 -2.97 -10.47; N -2.54 5.42 9.64; Ta -2.45 -0.87 11.13; Ta -1.77 1.99 11.13; N -8.37 3.99 6.81; Ta -0.38 -3.01 11.10; Ta 1.21 2.90 11.13; N -6.25 1.85 9.64; Ta 2.51 -2.29 11.13; N 5.79 -3.22 9.68; Ru 1.34 -5.40 -10.50; Ru 5.53 1.55 -10.47; N -5.42 4.71 9.62; Ru 5.29 -3.08 -10.33; Ta -4.63 1.33 11.13; Ta -0.92 4.92 11.13; Ru 6.78 -0.86 -10.33; Ta -3.81 4.20 11.10; Ru 4.01 -5.43 -10.48; Ta -5.42 -1.54 11.13; Ru 8.12 -4.70 -8.31; Ru 9.49 -5.46 -6.20; Ta -8.77 5.67 8.25; N -8.34 4.01 9.65; Ta -6.67 3.56 11.10; Ta -7.49 0.70 11.13; Ru 6.63 -5.44 -10.48; Ru 8.01 -3.20 -10.47; Ru 9.49 -5.47 -10.50; Ta -8.74 5.71 11.13"}, "run_times": ["relaxations with the learned potential PET-MAD, which propose the guest's sites, 3 runs (96 to 187 atoms): 187 to 333 s each on 16 vCPUs (AMD EPYC).", "r²SCAN relaxation, 3 runs (96 to 97 atoms): 80 to 276 s each on 8 vCPUs (AMD EPYC).", "r²SCAN single point, with a search for lower electronic states, in the DFT code, 2 runs (96 atoms): 664 to 1,119 s each on 8 vCPUs (AMD EPYC).", "PBEsol stresses of the perfect crystal, for its lattice, in the DFT code (2 atoms): 13 s on 16 vCPUs (AMD EPYC).", "PBEsol single point, with a search for lower electronic states, in the DFT code, 2 runs (96 atoms): 550 to 578 s each on 8 vCPUs (AMD EPYC).", "RPBE stresses of the perfect crystal, for its lattice, in the DFT code (2 atoms): 13 s on 16 vCPUs (AMD EPYC).", "RPBE single point, with a search for lower electronic states, in the DFT code, 2 runs (96 atoms): 554 to 588 s each on 8 vCPUs (AMD EPYC, Intel Xeon).", "r²SCAN relaxation, 11 runs (187 to 188 atoms): 483 to 2,337 s each on 16 vCPUs (AMD EPYC, Intel Xeon).", "r²SCAN relaxation, 5 runs (187 atoms): 17 to 25 s each on one H200.", "r²SCAN single point, with a search for lower electronic states, in the DFT code, 8 runs (187 atoms): 2,595 to 3,166 s each on 16 vCPUs (AMD EPYC).", "PBEsol single point, with a search for lower electronic states, in the DFT code, 4 runs (187 atoms): 41 to 51 s each on one H200.", "RPBE single point, with a search for lower electronic states, in the DFT code, 4 runs (187 atoms): 46 to 64 s each on one H200.", "r²SCAN single point, with a search for lower electronic states, in the DFT code, 2 runs (187 atoms): 116 to 308 s each on one H200.", "r²SCAN single point, with a search for lower electronic states, in the DFT code, 2 runs (188 atoms): 2,656 to 2,967 s each on 32 vCPUs (Intel Xeon).", "PBEsol single point, with a search for lower electronic states, in the DFT code (188 atoms): 2,053 s on 32 vCPUs (AMD EPYC).", "RPBE single point, with a search for lower electronic states, in the DFT code (188 atoms): 2,483 s on 32 vCPUs (Intel Xeon)."]}